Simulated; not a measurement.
{"formula": "Ba2Sr3Nb10O30", "space_group": "P1", "property": "electric field gradients and quadrupole couplings", "method": {"name": "r²SCAN", "program": "dft", "known_error": "In our tests on 74 crystals, 83 quadrupole couplings of various elements lay typically 10% from the measured ones, and within 25% four times in five, though small ones can be far off."}, "notes": ["The gradients are for atoms at rest. Vzz is the tensor's principal value of largest size. A coupling is the size of eQVzz/h, for the isotope's tabulated quadrupole moment Q (Stone, IAEA, INDC(NDS)-0833, 2021). A site's number counts its element's sites in the structure's order.", "The remaining notes are on the crystal's structure and ground state.", "The gap in r²SCAN is typically 20 to 30% too narrow, by our tests."], "caution": "Some of these results are doubtful; see the notes after them.", "structure": {"cell": {"a": 3.946, "b": 12.626, "c": 12.614, "alpha": 89.54, "beta": 90.14, "gamma": 90.08}, "sites": [["Ba", "1a", -0.013, -0.0042, 0.0012], ["Ba", "1a", -0.012, 0.8129, 0.4741], ["Sr", "1a", -0.0145, 0.1608, 0.6665], ["Sr", "1a", -0.0124, 0.6671, 0.1643], ["Sr", "1a", -0.0128, 0.4484, 0.8025], ["Nb", "1a", 0.4835, 0.8805, 0.2363], ["Nb", "1a", 0.4819, 0.2328, 0.8792], ["Nb", "1a", 0.4925, 0.9448, 0.7377], ["Nb", "1a", 0.492, 0.7389, 0.9485], ["Nb", "1a", 0.5004, 0.0845, 0.4526], ["Nb", "1a", 0.5045, 0.4553, 0.0777], ["Nb", "1a", 0.4988, 0.5832, 0.3701], ["Nb", "1a", 0.4918, 0.3707, 0.5813], ["Nb", "1a", 0.5123, 0.654, 0.6632], ["Nb", "1a", 0.5217, 0.1787, 0.1753], ["O", "1a", 0.4775, 0.5042, 0.6795], ["O", "1a", 0.473, 0.6613, 0.8253], ["O", "1a", 0.4737, 0.3058, 0.7385], ["O", "1a", 0.4731, 0.6121, 0.0371], ["O", "1a", 0.4726, 0.0312, 0.61], ["O", "1a", 0.4737, 0.7369, 0.3124], ["O", "1a", 0.473, 0.8114, 0.1046], ["O", "1a", 0.4751, 0.1015, 0.8106], ["O", "1a", 0.4733, 0.1646, 0.3269], ["O", "1a", 0.4743, 0.3283, 0.159], ["O", "1a", 0.4766, 0.6675, 0.514], ["O", "1a", 0.4765, 0.8195, 0.6617], ["O", "1a", 0.4752, 0.1615, 0.014], ["O", "1a", 0.4744, 0.2298, 0.5367], ["O", "1a", 0.4765, 0.5345, 0.2314], ["O", "1a", 0.4761, 0.0144, 0.1661], ["O", "1a", 0.475, 0.4541, 0.4569], ["O", "1a", 0.473, 0.8868, 0.8873], ["O", "1a", 0.478, 0.396, 0.9396], ["O", "1a", 0.4764, 0.9469, 0.3921], ["O", "1a", 0.9747, 0.0839, 0.4742], ["O", "1a", 0.9758, 0.3697, 0.6058], ["O", "1a", 0.976, 0.4743, 0.081], ["O", "1a", 0.9766, 0.6014, 0.3721], ["O", "1a", 0.9737, 0.7537, 0.9691], ["O", "1a", 0.976, 0.8721, 0.2503], ["O", "1a", 0.9747, 0.9648, 0.7509], ["O", "1a", 0.9766, 0.2498, 0.8746], ["O", "1a", 0.9813, 0.6614, 0.6694], ["O", "1a", 0.9796, 0.1649, 0.164]], "relaxed_in": "r²SCAN", "starting_structure": "a calculated one from the Materials Project"}, "values": {"sites": {"Ba1": {"Vzz_1e21_V_per_m2": 10.5, "asymmetry": 0.93, "isotope": "137Ba", "quadrupole_coupling_size_MHz": 59.9, "highest_NQR_line_MHz": 34.0}, "Ba2": {"Vzz_1e21_V_per_m2": 8.37, "asymmetry": 0.6, "isotope": "137Ba", "quadrupole_coupling_size_MHz": 47.8, "highest_NQR_line_MHz": 25.3}, "Sr1": {"Vzz_1e21_V_per_m2": -0.83, "asymmetry": 0.75, "isotope": "87Sr", "quadrupole_coupling_size_MHz": 6.1, "highest_NQR_line_MHz": 0.969}, "Sr2": {"Vzz_1e21_V_per_m2": -0.9, "asymmetry": 0.57, "isotope": "87Sr", "quadrupole_coupling_size_MHz": 6.63, "highest_NQR_line_MHz": 1.08}, "Sr3": {"Vzz_1e21_V_per_m2": 6.22, "asymmetry": 0.05, "isotope": "87Sr", "quadrupole_coupling_size_MHz": 45.8, "highest_NQR_line_MHz": 7.64}, "Nb1": {"Vzz_1e21_V_per_m2": 4.96, "asymmetry": 0.72, "Vzz_axis": "towards a neighbouring O", "isotope": "93Nb", "quadrupole_coupling_size_MHz": 38.4, "highest_NQR_line_MHz": 6.13}, "Nb2": {"Vzz_1e21_V_per_m2": 8.39, "asymmetry": 0.94, "Vzz_axis": "towards a neighbouring O", "isotope": "93Nb", "quadrupole_coupling_size_MHz": 64.9, "highest_NQR_line_MHz": 10.0}, "Nb3": {"Vzz_1e21_V_per_m2": 4.22, "asymmetry": 0.87, "Vzz_axis": "at 26° to its shortest bond (to O)", "isotope": "93Nb", "quadrupole_coupling_size_MHz": 32.7, "highest_NQR_line_MHz": 5.1}, "Nb4": {"Vzz_1e21_V_per_m2": 3.38, "asymmetry": 0.86, "Vzz_axis": "at 40° to its shortest bond (to O)", "isotope": "93Nb", "quadrupole_coupling_size_MHz": 26.1, "highest_NQR_line_MHz": 4.08}, "Nb5": {"Vzz_1e21_V_per_m2": -3.63, "asymmetry": 0.71, "Vzz_axis": "at 35° to its shortest bond (to O)", "isotope": "93Nb", "quadrupole_coupling_size_MHz": 28.1, "highest_NQR_line_MHz": 4.49}, "Nb6": {"Vzz_1e21_V_per_m2": 5.8, "asymmetry": 0.71, "Vzz_axis": "towards a neighbouring O", "isotope": "93Nb", "quadrupole_coupling_size_MHz": 44.9, "highest_NQR_line_MHz": 7.17}, "Nb7": {"Vzz_1e21_V_per_m2": 5.25, "asymmetry": 0.61, "Vzz_axis": "at 64° to its shortest bond (to O)", "isotope": "93Nb", "quadrupole_coupling_size_MHz": 40.7, "highest_NQR_line_MHz": 6.57}, "Nb8": {"Vzz_1e21_V_per_m2": -5.75, "asymmetry": 0.68, "Vzz_axis": "at 36° to its shortest bond (to O)", "isotope": "93Nb", "quadrupole_coupling_size_MHz": 44.5, "highest_NQR_line_MHz": 7.12}, "Nb9": {"Vzz_1e21_V_per_m2": 5.22, "asymmetry": 0.11, "Vzz_axis": "at 84° to its shortest bond (to O)", "isotope": "93Nb", "quadrupole_coupling_size_MHz": 40.4, "highest_NQR_line_MHz": 6.73}, "Nb10": {"Vzz_1e21_V_per_m2": 5.61, "asymmetry": 0.23, "Vzz_axis": "at 71° to its shortest bond (to O)", "isotope": "93Nb", "quadrupole_coupling_size_MHz": 43.4, "highest_NQR_line_MHz": 7.21}, "O1": {"Vzz_1e21_V_per_m2": 2.25, "asymmetry": 0.28, "isotope": "17O", "quadrupole_coupling_size_MHz": 1.39, "highest_NQR_line_MHz": 0.411}, "O2": {"Vzz_1e21_V_per_m2": 1.06, "asymmetry": 0.57, "isotope": "17O", "quadrupole_coupling_size_MHz": 0.654, "highest_NQR_line_MHz": 0.186}, "O3": {"Vzz_1e21_V_per_m2": 2.11, "asymmetry": 0.23, "isotope": "17O", "quadrupole_coupling_size_MHz": 1.31, "highest_NQR_line_MHz": 0.388}, "O4": {"Vzz_1e21_V_per_m2": 3.02, "asymmetry": 0.23, "isotope": "17O", "quadrupole_coupling_size_MHz": 1.87, "highest_NQR_line_MHz": 0.555}, "O5": {"Vzz_1e21_V_per_m2": 2.63, "asymmetry": 0.14, "isotope": "17O", "quadrupole_coupling_size_MHz": 1.63, "highest_NQR_line_MHz": 0.486}, "O6": {"Vzz_1e21_V_per_m2": 2.68, "asymmetry": 0.67, "isotope": "17O", "quadrupole_coupling_size_MHz": 1.66, "highest_NQR_line_MHz": 0.464}, "O7": {"Vzz_1e21_V_per_m2": 1.26, "asymmetry": 0.89, "isotope": "17O", "quadrupole_coupling_size_MHz": 0.779, "highest_NQR_line_MHz": 0.21}, "O8": {"Vzz_1e21_V_per_m2": -1.93, "asymmetry": 0.52, "isotope": "17O", "quadrupole_coupling_size_MHz": 1.19, "highest_NQR_line_MHz": 0.341}, "O9": {"Vzz_1e21_V_per_m2": 1.91, "asymmetry": 0.22, "isotope": "17O", "quadrupole_coupling_size_MHz": 1.18, "highest_NQR_line_MHz": 0.351}, "O10": {"Vzz_1e21_V_per_m2": 1.98, "asymmetry": 0.41, "isotope": "17O", "quadrupole_coupling_size_MHz": 1.22, "highest_NQR_line_MHz": 0.356}, "O11": {"Vzz_1e21_V_per_m2": 2.22, "asymmetry": 0.37, "isotope": "17O", "quadrupole_coupling_size_MHz": 1.37, "highest_NQR_line_MHz": 0.402}, "O12": {"Vzz_1e21_V_per_m2": 1.19, "asymmetry": 0.69, "isotope": "17O", "quadrupole_coupling_size_MHz": 0.735, "highest_NQR_line_MHz": 0.205}, "O13": {"Vzz_1e21_V_per_m2": 1.26, "asymmetry": 0.31, "isotope": "17O", "quadrupole_coupling_size_MHz": 0.781, "highest_NQR_line_MHz": 0.23}, "O14": {"Vzz_1e21_V_per_m2": 2.18, "asymmetry": 0.72, "isotope": "17O", "quadrupole_coupling_size_MHz": 1.35, "highest_NQR_line_MHz": 0.374}, "O15": {"Vzz_1e21_V_per_m2": 1.89, "asymmetry": 0.33, "isotope": "17O", "quadrupole_coupling_size_MHz": 1.17, "highest_NQR_line_MHz": 0.345}, "O16": {"Vzz_1e21_V_per_m2": 1.3, "asymmetry": 0.38, "isotope": "17O", "quadrupole_coupling_size_MHz": 0.807, "highest_NQR_line_MHz": 0.236}, "O17": {"Vzz_1e21_V_per_m2": 0.87, "asymmetry": 0.23, "isotope": "17O", "quadrupole_coupling_size_MHz": 0.54, "highest_NQR_line_MHz": 0.16}, "O18": {"Vzz_1e21_V_per_m2": -2.25, "asymmetry": 0.91, "isotope": "17O", "quadrupole_coupling_size_MHz": 1.39, "highest_NQR_line_MHz": 0.374}, "O19": {"Vzz_1e21_V_per_m2": 1.92, "asymmetry": 0.77, "isotope": "17O", "quadrupole_coupling_size_MHz": 1.19, "highest_NQR_line_MHz": 0.327}, "O20": {"Vzz_1e21_V_per_m2": 1.87, "asymmetry": 0.66, "isotope": "17O", "quadrupole_coupling_size_MHz": 1.16, "highest_NQR_line_MHz": 0.324}, "O21": {"Vzz_1e21_V_per_m2": 2.37, "asymmetry": 0.89, "isotope": "17O", "quadrupole_coupling_size_MHz": 1.47, "highest_NQR_line_MHz": 0.396}, "O22": {"Vzz_1e21_V_per_m2": 3.0, "asymmetry": 0.25, "isotope": "17O", "quadrupole_coupling_size_MHz": 1.86, "highest_NQR_line_MHz": 0.551}, "O23": {"Vzz_1e21_V_per_m2": 1.97, "asymmetry": 0.99, "isotope": "17O", "quadrupole_coupling_size_MHz": 1.22, "highest_NQR_line_MHz": 0.324}, "O24": {"Vzz_1e21_V_per_m2": 1.97, "asymmetry": 0.18, "isotope": "17O", "quadrupole_coupling_size_MHz": 1.22, "highest_NQR_line_MHz": 0.364}, "O25": {"Vzz_1e21_V_per_m2": 2.93, "asymmetry": 0.4, "isotope": "17O", "quadrupole_coupling_size_MHz": 1.81, "highest_NQR_line_MHz": 0.528}, "O26": {"Vzz_1e21_V_per_m2": 1.83, "asymmetry": 0.91, "isotope": "17O", "quadrupole_coupling_size_MHz": 1.13, "highest_NQR_line_MHz": 0.304}, "O27": {"Vzz_1e21_V_per_m2": 2.76, "asymmetry": 0.13, "isotope": "17O", "quadrupole_coupling_size_MHz": 1.71, "highest_NQR_line_MHz": 0.51}, "O28": {"Vzz_1e21_V_per_m2": 2.04, "asymmetry": 0.91, "isotope": "17O", "quadrupole_coupling_size_MHz": 1.26, "highest_NQR_line_MHz": 0.339}, "O29": {"Vzz_1e21_V_per_m2": -1.17, "asymmetry": 0.48, "isotope": "17O", "quadrupole_coupling_size_MHz": 0.724, "highest_NQR_line_MHz": 0.208}, "O30": {"Vzz_1e21_V_per_m2": 1.59, "asymmetry": 0.21, "isotope": "17O", "quadrupole_coupling_size_MHz": 0.982, "highest_NQR_line_MHz": 0.292}}}, "ground_state": {"method": "r²SCAN", "program": "dft", "energy_above_hull_meV_per_atom": 32, "magnetic_order": "none"}, "notes_on_the_results": {"notes": ["By Löwdin's projections, Nb2's d orbitals hold 3.05 electrons, and dxy + dx²−y² − (dxz + dyz)/2 − dz² is +0.03, with z along the axis of Vzz; Nb6's d orbitals hold 2.99 electrons, and dxy + dx²−y² − (dxz + dyz)/2 − dz² is +0.03, with z along the axis of Vzz; Nb8's d orbitals hold 3.00 electrons, and dxy + dx²−y² − (dxz + dyz)/2 − dz² is −0.08, with z along the axis of Vzz. These counts move charge from anions to cations, so they compare only between sites with like neighbours, and to about 0.03 electron. A positive imbalance makes Vzz more positive, but uneven p orbitals, which aren't counted, often outweigh it.", "Where the asymmetry is near 1, Vzz's sign and axis say little.", "The remaining notes are on the crystal's structure and ground state.", "The crystal's relaxation moved far from the starting structure."]}, "run_times": {"this_property": ["r²SCAN single point with electric field gradients (45 atoms, 80 k-points): 44 s on 16 vCPUs (AMD EPYC).", "r²SCAN single point (45 atoms, 80 k-points): 85 s on 16 vCPUs (AMD EPYC).", "Together these used 34 vCPU-minutes."]}}